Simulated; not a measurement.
{"formula": "Ca2Co5Si4", "space_group": "Fmmm", "property": "magnetic moments under pressure", "method": {"name": "r²SCAN, from cells of slightly less and more volume with the shape and atoms relaxed, at 0 K", "program": "dft", "known_error": "In our tests of r²SCAN on three strongly magnetic metals, the net moment's fall with pressure was within 12% of the measured one in two of them, but three times too small in YFe₂, and in 29 crystals whose d ln m/d ln V was 1 or more, another meta-GGA found no magnetic order in half, and typically differed by a factor of two in the rest."}, "notes": ["The remaining notes are on the crystal's structure and ground state.", "r²SCAN puts the magnetic metals Cr, Fe and Co too low in energy beside many of their compounds, so one that has been made can seem unstable, most of all where that element is among its competing phases.", "r²SCAN can give a metal moments that are too large, or that the real one lacks, and can choose the wrong order."], "structure": {"cell": {"a": 5.427, "b": 9.532, "c": 12.526}, "sites": [["Ca", "8i", 0, 0, 0.3674], ["Co", "4a", 0, 0, 0], ["Co", "8e", 0.25, 0.25, 0], ["Co", "8f", 0.25, 0.25, 0.25], ["Si", "16m", 0, 0.1526, 0.1311]], "relaxed_in": "r²SCAN", "starting_structure": "a calculated one from the Alexandria database"}, "values": {"log_moment_slope_with_log_volume": 2.52, "hydrostatic_bulk_modulus_GPa": 116}, "ground_state": {"method": "r²SCAN", "program": "dft", "energy_above_hull_meV_per_atom": 83, "magnetic_order": "antiferromagnetic"}, "notes_on_the_results": {"notes": ["With 2% less and more volume (steps of 0.02 in ln V), and the shape and atoms relaxed, in the same magnetic order, the pressure changes by +2.44 and −2.22 GPa, which is a bulk modulus of 116 GPa. Each 1% of volume changes a by 0.33%, b by 0.50% and c by 0.17%.", "The integral of the spin density's size, which is 0.35 μB per atom, changes by −5.03% when squeezed and by +5.03% when stretched, so d ln m/d ln V is 2.52."]}, "run_times": {"this_property": ["r²SCAN relaxation in a fixed cell, 6 runs (22 atoms, 288 k-points, spin-polarised): from 48 s (1 step) to 3.2 min (4 steps) on 16 vCPUs, summing to 11 min."]}}